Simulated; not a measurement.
{"formula": "AgPtF5", "space_group": "C2/c", "property": "refractive index and optical absorption", "method": {"name": "r²SCAN by independent particles, moved to HSE06's gap, without excitons, local fields, phonons or spin–orbit coupling", "program": "dft", "known_error": "In our tests on 54 crystals with direct gaps over 1.2 eV, it missed the refractive index measured below the gap by 3% on average, while Abbe numbers were about a quarter too high, and absorption near the edge was often only half the measured."}, "notes": ["The onsets share the error of HSE06's gap. We have no test on such crystals, and in our tests on nine compounds of Pd, Pt or Ir without moments, none an oxide, fluoride or chloride, HSE06 missed the measured gap by 0.3 eV on average, either way.", "The remaining notes are on the crystal's structure and ground state.", "r²SCAN puts Cu's and Ag's filled d levels too high, so such a compound's gap is typically 1 to 2 eV too narrow, and can close."], "caution": "Some of these results are doubtful; see the notes after them.", "structure": {"cell": {"a": 8.713, "b": 9.872, "c": 6.387, "beta": 126.97}, "sites": [["Ag", "4e", 0, 0.1294, 0.25], ["Pt", "4c", 0.25, 0.25, 0], ["F", "4e", 0, 0.66, 0.25], ["F", "8f", 0.1381, 0.0827, 0.0117], ["F", "8f", 0.2436, 0.3028, 0.2881]], "relaxed_in": "r²SCAN", "starting_structure": "a guess, made by putting other elements into another crystal's structure, and relaxing or resizing it with learned potentials"}, "values": {"refractive_index_at_long_wavelengths": 1.87, "electronic_permittivity": 3.51, "refractive_index_at_589_nm": 1.89, "refractive_index_at_589_nm_by_polarisation": {"at 10° from c": 1.71, "along b": 1.88, "at 47° from a": 2.06}, "birefringence_at_long_wavelengths": 0.131, "birefringence_at_589_nm": 0.346, "abbe_number": null, "onset_of_direct_absorption_at_1_per_μm_eV": 1.8, "onset_above_band_gap_eV": 0.05, "onset_of_direct_absorption_at_10_per_μm_eV": 3.58, "direct_absorption_at_589_nm_per_μm": 5.8, "efficiency_of_an_ideal_solar_cell_0.5_μm_thick_by_direct_absorption_percent": 26.3}, "ground_state": {"method": "r²SCAN", "program": "dft", "energy_above_hull_meV_per_atom": 0, "magnetic_order": "none"}, "notes_on_the_results": {"notes": ["Every transition is moved up by 1.24 eV, which makes the least direct gap 1.77 eV, as in HSE06. That is also its band gap, to within 0.02 eV.", "The transition across r²SCAN's least direct gap, at Γ, is forbidden or nearly so: its Kane energy 2|p|²/m is under 0.01 eV. No transition at that point up to 3.0 eV higher has a mean Kane energy of 1 eV.", "The polarisations' onsets lie close together: their spread, from where one reaches 1 per μm to where all do, is 0.05 eV.", "Up to 9 eV, the mean ε₂, smoothed, has peaks of 1.3 at 2.0 eV, 3.9 at 4.0 eV, 0.67 at 5.4 eV and 3.7 at 8.6 eV.", "Light of 589 nm lies above the direct gap, so the index there is the real part of a complex one, which we haven't tested and which can change fast with the wavelength. The mean index doesn't rise from 656 nm to 486, where it is 2.21 and 1.89, so it has no Abbe number.", "Sunlight (AM1.5G) offers 21.1 mA/cm² above the band gap of 1.75 eV, of which a film 500 nm thick on a mirror, with no reflection at its front, absorbs 19.7. With only the radiative loss of a perfect absorber with that gap, a film's efficiency would be 26.3%. That is as uncertain as the absorption near the edge.", "The shift exceeds the gap that it corrects, so the strength of the absorption near the edge is uncertain. If p, d or f levels of Pt form a band edge, spin–orbit coupling mixes them, which can brighten a weak or forbidden transition, though not one that parity forbids.", "Spin–orbit coupling, which is left out, widens the least direct gap by 0.07 eV, and may move the onsets by as much."]}, "run_times": {"this_property": ["HSE06 single point with band energies (14 atoms, 75 k-points, bands at 7 k-points): 40 s on 16 vCPUs (AMD EPYC).", "r²SCAN single point with independent-particle optics, 2 runs (14 atoms, 150 k-points): 29 s (1 k-point for the optics, 29 empty bands) and 14 min (56 empty bands) on 4 vCPUs (AMD EPYC).", "Together these used 70 vCPU-minutes."]}}